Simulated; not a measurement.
{"material": "amorphous SiO₂/largely crystalline HfO₂ with an oxide layer of 75% Sc and 25% Bi", "family": "dipole layers between amorphous silica and largely crystalline hafnia", "design": {"dopant": "Bi", "codopant": "Sc", "share": 75}, "added_cations_1e14_per_cm2": {"Bi": 1.81, "Sc": 5.44}, "method": "Learned potentials made this structure. NEP89 quenched the two films, and PET-MAD relaxed them, and then, with every mass set to 25 u, melted the middle of the stack at 5000 K, held it at 3200 K for 4.5 ps, cooled it to 1400 K in 9 ps and then to 100 K, and relaxed it. r²SCAN at 500 eV (PAW, Γ point, dipole correction) then relaxed it for up to 12 steps, towards 0.12 eV/Å. Atoms tagged 0 stayed where the potentials put them, and those tagged 2 moved as one body. The undoped stacks' and crystalline oxides' values were calculated beforehand in the DFT code, with the same PAW files. A threshold shift is the vacuum step of a blank, which is the same stack with a layer of HfO₂, less this stack's.", "check_against_measurements": "This method missed its check: for six elements, differences between mean shifts were 0.32 V off, where 0.25 was allowed and predicting no change gives 0.44. That supports a large change's direction, and not its size. The other quantities are unchecked. No measured shift was compared for Bi. Measured with Sc alone, in other stacks: −0.05 V for a whole film of its oxide, with fixed charge taken out (Adachi et al., ECS Transactions 11(4), 157, 2007).", "limits": "There is no silicon channel, gate metal or fixed charge, and the layer was put at the interface by hand. The potentials have no explicit long-range electrostatics. PET-MAD's energies favour large dipoles more than r²SCAN's do, so it probably exaggerates differences between layers. The slab's free faces can set its gap. The melt's height is fixed by an assumed volume for each oxide, which the added thickness mostly repeats.", "note": "This is one small glass. Its step scatters from glass to glass by 0.6 to 1.2 V, depending on the layer, so only the mean of many is a prediction. A state's shares are as the DFT code divides it among the atoms, and another division would give other shares.", "zero_of_the_shifts": "The blank only adds HfO₂ to HfO₂, which should shift nothing, yet its vacuum step lies 0.26 ± 0.05 V from that of the stack with no layer, for an unknown cause. So the zero of these shifts is unsure by about that much, and those from the blank were mostly more negative than the measured ones.", "threshold_shift_of_all_cells_V": {"mean": -0.292, "standard_error": 0.066, "cells": 126, "mean_from_the_stack_with_no_layer": -0.022}, "r2SCAN": {"vacuum_step_hafnia_less_silica_eV": -2.052, "slab_gap_eV": 4.429, "highest_filled_state_shares": {"Si": 0.01, "O": 0.95, "Hf": 0.03, "Sc": 0.02, "Bi": 0.0}, "lowest_empty_state_shares": {"Si": 0.02, "O": 0.27, "Hf": 0.04, "Sc": 0.61, "Bi": 0.07}, "threshold_shift_V": 0.544, "largest_force_left_eV_per_angstrom": 0.078, "dopants": {"Bi": {"effective_coordination_number": 3.43, "oxygen_bond_angstrom": 2.174, "share_of_its_oxygens_on_Si": 0.57, "share_of_its_oxygens_on_Hf": 0.43}, "Sc": {"effective_coordination_number": 4.78, "oxygen_bond_angstrom": 2.067, "share_of_its_oxygens_on_Si": 0.56, "share_of_its_oxygens_on_Hf": 0.6}}, "Si_O_Si_bridges": 37, "oxygens_on_one_Si": 22, "O_O_bonds": 0}, "structure_from_the_learned_potentials": {"cell_angstrom": [10.5, 10.5, 29.0], "elements": "Si O O O O O O Si O Si O O Si O Si Si O O O O O O O Si O Si Si Si O Si O O Si O Si O O O Si Si O O O O O O Si Si O O O O O O Si Si O O O O O Si Si O O O O Si O Si O Si O Hf Hf O Hf Hf Hf O O Hf Hf O O Hf Hf O Hf O O O O O O O Hf O Hf Hf O O O Hf O O O O O O Hf O O Hf O O O Hf O O O Hf O O O Hf O Hf O O O O O O O Hf Hf O Hf Hf O O O O Sc O O O Sc O Sc O Sc O O Bi Sc O Sc O O O Bi O", "tags": "00010101010100010110011010101001110000010110100111100011001011001011111012222121222122121121212221111221221122111111122222211221112121211221211111111111111111111111", "positions_angstrom": [[4.192, 7.309, 6.289], [10.113, 2.678, 6.965], [5.676, 0.878, 5.167], [3.952, 3.441, 9.797], [7.445, 2.252, 6.672], [10.361, 6.089, 13.125], [2.158, 2.069, 6.443], [7.191, 4.267, 14.504], [2.629, 6.923, 6.061], [3.248, 1.221, 12.241], [1.363, 6.406, 8.389], [4.801, 6.027, 9.909], [7.486, 5.762, 8.623], [6.693, 7.176, 8.51], [5.198, 10.013, 5.986], [8.262, 0.31, 9.821], [8.448, 8.192, 6.422], [7.48, 5.082, 10.072], [6.548, 7.745, 14.239], [10.499, 6.681, 6.022], [5.989, 3.708, 5.299], [4.088, 2.196, 13.32], [2.354, 5.356, 10.535], [3.377, 1.341, 7.239], [0.7, 5.125, 16.105], [1.363, 6.176, 6.761], [9.456, 10.199, 12.64], [5.959, 2.256, 6.049], [5.616, 9.189, 12.318], [1.162, 3.162, 7.125], [6.44, 9.789, 7.007], [2.664, 2.105, 17.934], [10.257, 7.419, 12.126], [9.299, 0.174, 11.08], [8.837, 1.728, 7.269], [5.156, 6.067, 5.929], [8.263, 9.516, 8.825], [6.666, 4.734, 7.669], [5.213, 7.354, 9.127], [2.124, 5.892, 16.358], [4.788, 8.552, 5.383], [4.288, 0.536, 11.189], [4.222, 4.754, 12.123], [4.737, 2.256, 7.149], [6.761, 0.341, 10.461], [1.644, 3.34, 8.68], [6.424, 5.077, 6.075], [5.463, 9.969, 10.915], [6.888, 2.862, 15.272], [2.433, 0.153, 13.127], [8.224, 4.149, 13.218], [8.926, 6.031, 7.94], [8.643, 1.626, 8.877], [3.774, 10.405, 6.655], [2.799, 1.916, 16.314], [1.037, 6.018, 9.94], [4.245, 7.67, 7.886], [7.83, 5.786, 5.574], [5.13, 8.757, 9.925], [1.404, 4.589, 6.438], [10.309, 5.012, 10.324], [6.568, 9.202, 13.589], [8.938, 6.659, 6.429], [8.978, 0.225, 6.657], [10.438, 8.88, 12.797], [2.813, 1.052, 8.736], [0.773, 7.359, 10.855], [2.653, 2.448, 9.645], [9.972, 0.81, 13.675], [3.879, 4.879, 10.584], [2.264, 2.051, 11.192], [8.029, 9.513, 7.215], [7.664, 8.226, 16.751], [9.68, 1.572, 23.407], [4.432, 9.405, 22.306], [0.933, 7.966, 23.83], [6.18, 1.57, 23.407], [8.764, 5.198, 11.501], [9.68, 6.821, 23.406], [4.39, 9.64, 20.221], [2.682, 8.288, 22.013], [7.929, 9.408, 22.309], [2.681, 6.818, 23.403], [4.363, 4.303, 20.071], [0.927, 5.525, 23.772], [0.931, 4.154, 22.304], [9.511, 5.445, 19.633], [7.926, 5.528, 23.779], [2.601, 0.716, 19.727], [0.944, 9.725, 20.091], [7.932, 2.72, 23.833], [0.952, 1.79, 19.968], [6.181, 3.04, 22.017], [4.542, 1.63, 19.702], [7.932, 7.969, 23.833], [4.43, 7.966, 23.832], [7.929, 4.158, 22.307], [0.948, 4.767, 19.983], [10.089, 1.009, 15.645], [6.227, 0.488, 19.738], [5.911, 1.387, 17.353], [2.681, 3.038, 22.012], [4.428, 2.717, 23.831], [4.231, 8.488, 18.554], [7.926, 0.279, 23.781], [9.669, 0.319, 21.822], [3.986, 3.021, 15.963], [2.61, 5.022, 17.703], [0.933, 2.716, 23.831], [2.676, 0.314, 21.821], [2.79, 5.633, 19.64], [7.927, 4.294, 20.3], [6.254, 9.372, 18.546], [6.225, 5.236, 19.662], [9.301, 4.202, 18.111], [4.812, 8.552, 16.598], [2.426, 7.522, 19.234], [0.931, 9.404, 22.305], [9.679, 8.293, 22.018], [6.176, 0.318, 21.821], [0.927, 0.276, 23.774], [4.43, 4.156, 22.304], [2.677, 5.564, 21.82], [5.76, 4.939, 14.285], [7.868, 1.595, 19.225], [6.181, 6.818, 23.406], [6.175, 5.567, 21.82], [8.278, 8.375, 18.653], [6.374, 3.986, 18.062], [4.823, 6.618, 19.025], [4.431, 0.275, 23.777], [8.043, 9.686, 20.233], [6.182, 8.291, 22.018], [2.709, 9.876, 18.171], [9.668, 5.568, 21.82], [7.965, 2.549, 17.3], [9.81, 0.69, 19.642], [9.68, 3.042, 22.018], [2.681, 1.569, 23.404], [1.013, 8.676, 18.132], [4.43, 5.524, 23.776], [10.006, 1.731, 17.779], [7.671, 6.626, 19.378], [0.862, 9.931, 16.044], [0.539, 3.437, 17.454], [5.963, 10.325, 14.634], [3.528, 0.582, 15.743], [10.08, 7.23, 18.759], [5.246, 1.673, 14.946], [8.199, 0.678, 16.291], [9.826, 4.864, 14.723], [8.018, 9.707, 13.17], [6.529, 9.972, 16.583], [1.823, 7.453, 16.666], [9.739, 9.718, 18.194], [6.144, 6.79, 16.002], [3.929, 4.34, 13.932], [1.359, 2.272, 15.731], [4.673, 2.896, 18.134], [9.482, 3.055, 15.756], [8.736, 7.15, 11.573], [3.092, 5.731, 15.094], [2.546, 9.384, 14.846], [8.025, 5.344, 15.434]]}, "structure_after_r2SCAN": {"cell_angstrom": [10.5, 10.5, 29.0], "elements": "Si O O O O O O Si O Si O O Si O Si Si O O O O O O O Si O Si Si Si O Si O O Si O Si O O O Si Si O O O O O O Si Si O O O O O O Si Si O O O O O Si Si O O O O Si O Si O Si O Hf Hf O Hf Hf Hf O O Hf Hf O O Hf Hf O Hf O O O O O O O Hf O Hf Hf O O O Hf O O O O O O Hf O O Hf O O O Hf O O O Hf O O O Hf O Hf O O O O O O O Hf Hf O Hf Hf O O O O Sc O O O Sc O Sc O Sc O O Bi Sc O Sc O O O Bi O", "tags": "00010101010100010110011010101001110000010110100111100011001011001011111012222121222122121121212221111221221122111111122222211221112121211221211111111111111111111111", "positions_angstrom": [[4.192, 7.309, 6.289], [10.113, 2.678, 6.965], [5.676, 0.878, 5.167], [4.004, 3.416, 9.742], [7.445, 2.252, 6.672], [10.615, 6.201, 13.13], [2.158, 2.069, 6.443], [7.523, 4.315, 14.462], [2.629, 6.923, 6.061], [3.402, 1.293, 12.192], [1.363, 6.406, 8.389], [4.813, 6.006, 9.856], [7.486, 5.762, 8.623], [6.693, 7.176, 8.51], [5.198, 10.013, 5.986], [8.332, 0.307, 9.812], [8.448, 8.192, 6.422], [7.516, 5.143, 10.102], [6.855, 7.796, 14.148], [10.499, 6.681, 6.022], [5.989, 3.708, 5.299], [4.342, 2.253, 13.201], [2.396, 5.279, 10.526], [3.377, 1.341, 7.239], [1.142, 5.172, 15.995], [1.363, 6.176, 6.761], [9.669, 10.259, 12.531], [5.959, 2.256, 6.049], [5.691, 9.25, 12.357], [1.162, 3.162, 7.125], [6.44, 9.789, 7.007], [3.093, 2.244, 17.8], [10.457, 7.48, 12.103], [9.477, 0.226, 10.975], [8.837, 1.728, 7.269], [5.156, 6.067, 5.929], [8.263, 9.516, 8.825], [6.666, 4.734, 7.669], [5.213, 7.354, 9.127], [2.522, 6.006, 16.259], [4.788, 8.552, 5.383], [4.368, 0.549, 11.12], [4.342, 4.768, 12.059], [4.737, 2.256, 7.149], [6.862, 0.329, 10.515], [1.644, 3.34, 8.68], [6.424, 5.077, 6.075], [5.541, 9.968, 10.914], [7.219, 2.909, 15.222], [2.612, 0.273, 13.15], [8.558, 4.19, 13.196], [8.926, 6.031, 7.94], [8.643, 1.626, 8.877], [3.774, 10.405, 6.655], [3.208, 2.017, 16.187], [1.122, 6.018, 9.934], [4.245, 7.67, 7.886], [7.83, 5.786, 5.574], [5.17, 8.738, 9.962], [1.404, 4.589, 6.438], [10.366, 5.049, 10.307], [6.806, 9.249, 13.495], [8.938, 6.659, 6.429], [8.978, 0.225, 6.657], [10.662, 8.964, 12.708], [2.813, 1.052, 8.736], [0.944, 7.38, 10.819], [2.677, 2.456, 9.626], [10.164, 0.871, 13.577], [3.933, 4.845, 10.536], [2.35, 2.096, 11.198], [8.029, 9.513, 7.215], [8.052, 8.318, 16.634], [10.15, 1.786, 23.271], [4.902, 9.619, 22.17], [1.403, 8.18, 23.694], [6.651, 1.784, 23.272], [8.855, 5.283, 11.472], [10.15, 7.035, 23.27], [4.859, 9.835, 20.088], [3.152, 8.502, 21.878], [8.4, 9.622, 22.173], [3.152, 7.032, 23.267], [4.833, 4.491, 19.953], [1.398, 5.739, 23.637], [1.401, 4.368, 22.168], [9.978, 5.612, 19.496], [8.396, 5.742, 23.643], [3.044, 0.888, 19.594], [1.398, 9.904, 19.969], [8.402, 2.934, 23.697], [1.391, 1.971, 19.792], [6.651, 3.254, 21.882], [4.962, 1.828, 19.605], [8.402, 8.183, 23.698], [4.9, 8.18, 23.696], [8.4, 4.372, 22.171], [1.416, 4.942, 19.866], [10.48, 1.123, 15.517], [6.656, 0.68, 19.572], [6.351, 1.494, 17.378], [3.151, 3.252, 21.876], [4.899, 2.931, 23.696], [4.675, 8.654, 18.448], [8.396, 0.493, 23.646], [10.139, 0.533, 21.686], [4.391, 3.122, 15.825], [3.064, 5.166, 17.596], [1.404, 2.93, 23.695], [3.147, 0.528, 21.685], [3.261, 5.81, 19.515], [8.393, 4.473, 20.168], [6.711, 9.516, 18.433], [6.691, 5.4, 19.531], [9.781, 4.338, 17.998], [5.213, 8.683, 16.497], [2.885, 7.689, 19.112], [1.402, 9.618, 22.169], [10.15, 8.507, 21.882], [6.646, 0.532, 21.686], [1.398, 0.49, 23.638], [4.901, 4.37, 22.169], [3.148, 5.778, 21.684], [6.109, 4.974, 14.148], [8.336, 1.775, 19.133], [6.651, 7.032, 23.27], [6.645, 5.781, 21.684], [8.714, 8.532, 18.524], [6.816, 4.134, 17.941], [5.287, 6.784, 18.885], [4.902, 0.489, 23.641], [8.501, 9.865, 20.097], [6.652, 8.505, 21.882], [3.151, 10.035, 18.046], [10.139, 5.782, 21.685], [8.39, 2.688, 17.199], [10.244, 0.848, 19.508], [10.151, 3.256, 21.882], [3.151, 1.783, 23.269], [1.446, 8.834, 18.007], [4.901, 5.738, 23.64], [10.436, 1.854, 17.639], [8.137, 6.787, 19.259], [1.274, 10.039, 15.942], [1.013, 3.523, 17.412], [6.332, 10.419, 14.556], [3.953, 0.688, 15.633], [10.525, 7.39, 18.628], [5.578, 1.755, 14.727], [8.613, 0.785, 16.217], [10.16, 4.96, 14.691], [8.22, 9.735, 12.98], [6.964, 10.108, 16.475], [2.185, 7.56, 16.56], [10.177, 9.868, 18.07], [6.496, 6.898, 15.941], [4.246, 4.433, 13.89], [1.766, 2.365, 15.611], [5.111, 3.045, 18.003], [9.852, 3.142, 15.626], [8.92, 7.222, 11.586], [3.525, 5.899, 15.019], [2.946, 9.452, 14.767], [8.336, 5.38, 15.423]]}, "run_times": ["melt and quench of 2 cells with the learned potential PET-MAD, 64 runs (164 atoms): 3,296 to 5,388 s each on 4 vCPUs (AMD EPYC).", "r²SCAN relaxation, 126 runs (164 atoms): 92 to 1,962 s each on 16 vCPUs (AMD EPYC, Intel Xeon).", "HSE06 single point, 4 runs (164 atoms): 405 to 858 s each on 16 vCPUs (AMD EPYC, Intel Xeon)."]}